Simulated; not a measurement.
{"material": "amorphous Si₅₂B₄₈ oxynitride with 21% N", "nominal_atomic_percent": {"B": 18.51, "N": 12.9, "O": 48.53, "Si": 20.06}, "how_its_cells_were_made": "The learned potential PET-MAD-S 1.6 cooled 6 melts of about 101 atoms (starting temperature 4000 to 4400 K) at 110 to 120 K/ps, with its pressure corrected to DFT's, to 45% of their starting temperature, and then to 300 K in a few ps. VASP, in r²SCAN+rVV10 without spin, then relaxed each glass's atoms and volume at 0 K. Springs kept the hot anions from pairing. So fast a quench leaves more disorder than a real glass has, and the composition may really crystallise or unmix.", "caution": "Some of these results are doubtful; see the notes after them.", "cell": "Number 6 of 6. One cell's values scatter about the glass's.", "atoms_in_the_cell": {"B": 19, "N": 13, "O": 49, "Si": 20}, "structure": {"method": "A learned potential's quench, last relaxed in r²SCAN+rVV10 by our DFT code.", "cubic_cell_side_angstrom": 11.122, "positions_angstrom": {"B": [[10.85, 7.64, 5.27], [0.92, 1.94, 8.28], [2.31, 3.43, 0.93], [1.57, 4.45, 7.81], [2.48, 6.24, 3.61], [0.91, 5.55, 5.36], [8.1, 0.7, 9.19], [4.91, 6.82, 7.41], [1.59, 4.02, 3.42], [1.71, 6.35, 7.64], [8.42, 10.14, 2.84], [8.46, 5.85, 2.16], [5.61, 4.48, 7.35], [7.2, 2.87, 6.2], [9.75, 1.77, 10.8], [4.39, 2.56, 7.92], [6.98, 6.77, 3.87], [8.51, 8.29, 9.85], [7.95, 3.97, 8.2]], "N": [[6.79, 1.1, 9.69], [4.56, 7.98, 6.76], [1.61, 0.94, 9.16], [2.38, 3.43, 2.37], [1.55, 5.29, 6.61], [1.65, 5.52, 8.83], [10.95, 8.9, 5.26], [4.52, 3.55, 6.91], [11.05, 0.59, 5.07], [1.48, 5.27, 4.01], [8.44, 0.08, 1.82], [5.36, 5.73, 7.91], [6.97, 3.96, 7.13]], "O": [[6.84, 7.35, 5.1], [1.58, 3.13, 8.04], [9.6, 6.31, 1.56], [4.92, 2.89, 9.16], [7.67, 4.95, 1.5], [4.9, 8.99, 4.33], [2.07, 4.57, 0.23], [6.06, 10.38, 0.41], [2.45, 2.22, 0.3], [5.29, 4.12, 2.35], [10.36, 3.25, 5.51], [0.63, 6.9, 11.1], [2.73, 9.54, 5.53], [8.04, 8.36, 8.56], [9.28, 1.18, 9.68], [3.84, 1.33, 7.65], [10.82, 1.77, 7.71], [8.19, 6.33, 3.43], [6.09, 3.06, 0.33], [8.31, 2.05, 6.39], [2.77, 9.35, 2.71], [9.01, 10.13, 4.02], [5.86, 6.58, 3.1], [3.03, 9.96, 8.06], [8.31, 9.34, 10.74], [3.39, 5.96, 2.63], [2.63, 7.35, 4.36], [9.18, 7.17, 10.22], [0.25, 10.15, 2.85], [7.52, 3.77, 9.47], [10.89, 6.34, 5.38], [1.97, 7.67, 7.47], [6.74, 9.52, 6.43], [10.64, 4.89, 10.55], [6.3, 2.63, 5.19], [9.96, 2.18, 3.05], [1.61, 10.84, 0.64], [1.23, 2.81, 4.19], [3.82, 2.24, 4.46], [8.93, 2.38, 0.58], [2.38, 0.65, 2.93], [9.3, 3.89, 7.91], [5.92, 9.81, 8.91], [7.4, 2.55, 2.58], [8.19, 10.92, 8.17], [11.07, 1.71, 0.0], [4.1, 0.19, 10.02], [4.65, 4.79, 4.67], [7.66, 9.09, 2.27]], "Si": [[2.61, 2.1, 3.43], [1.68, 10.48, 2.23], [5.67, 10.94, 10.05], [4.8, 5.39, 3.17], [7.56, 10.01, 0.9], [10.63, 10.28, 4.37], [6.68, 3.67, 1.68], [1.41, 1.09, 10.86], [7.23, 9.64, 7.96], [8.73, 1.75, 2.07], [3.01, 8.81, 6.96], [6.34, 2.73, 9.92], [3.27, 8.85, 4.16], [10.79, 2.05, 4.46], [5.79, 8.49, 5.6], [10.18, 6.36, 0.05], [1.09, 5.44, 10.42], [3.13, 0.31, 8.7], [4.79, 3.27, 5.27], [9.74, 2.69, 6.9]]}}, "density": {"method": "The volume that VASP's r²SCAN+rVV10 gave after the learned potential's quench.", "known_error": "It was 4% from the measured density (root mean square) in 45 oxide glasses and dense films.", "g_per_cm3": 2.09}, "thermal_conductivity": {"method": "Calculated by the harmonic theory of Allen and Feldman, in r²SCAN+rVV10 without spin, by our plane-wave PAW DFT code. That relaxed the cell's atoms again at its volume, to 0.003 eV/Å, and found its force constants by perturbation theory, at 500 eV and Γ. They were interpolated to 4×4×4 wavevectors, with the long-ranged forces of the Born charges. A mode's diffusivity sums its couplings to the others by the heat flux, and we gave that sum's delta function a Gaussian's standard deviation of 1.8 meV, which is four spacings of the lower half of the modes. The modes have Bose–Einstein statistics, and the structure is frozen at every temperature. Anharmonicity, the long free paths of sound waves, any electrons' heat and a film's interfaces are left out.", "known_error": "It usually reads low, and it failed its check on films. For about 55 bulk oxide glasses at room temperature, it gave a median 0.8 of the measured value, and 0.65 to 1.1 for eight in ten. About a quarter of those were measured as diffusivities, which we multiplied by our own heat capacities. For 19 oxide and nitride films the median was 0.8 too, but that range was 0.5 to 1.6, and it predicted the changes between one laboratory's films no better than assuming none. In–Zn and In–Ga–Zn oxides read 0.45 to 0.75, and no oxide of Hf or Zr could be checked. Other temperatures are nearly unchecked, and the cold values can be much lower still, as Si₃N₄'s was at 100 K.", "at_300_k_w_per_m_k": 0.708, "along_x_y_and_z_at_300_k_w_per_m_k": [0.662, 0.648, 0.816], "by_temperature_w_per_m_k": {"100 K": 0.329, "150 K": 0.463, "200 K": 0.565, "250 K": 0.645, "300 K": 0.708, "400 K": 0.802, "500 K": 0.866, "600 K": 0.91}}, "dielectric_response": {"method": "Perturbation theory in r²SCAN+rVV10 by our DFT code, on a shifted 2×2×2 mesh, with the ions' part from the harmonic modes at Γ. One soft mode can dominate that part in a cell.", "known_error": "These weren't themselves checked against measurements. In 356 oxide cells both constants were a median 2% above those of a method in VASP, whose static constant erred by about 25% against measured oxides. That one was 1.6 to 1.8 times too high for five of nine films with much La or Zr, and only 0.4 to 0.6 of the four highest measured constants, those of Nb₂O₅, SrTa₂O₆, LaLuO₃ and a bismuth borate.", "electronic_dielectric_constant": 2.35, "static_dielectric_constant": 3.93, "mean_born_charges_e": {"B": 2.06, "N": -1.84, "O": -1.61, "Si": 3.19}}, "notes_on_the_results": {"caution": ["In this cell, as last relaxed in r²SCAN+rVV10 by our DFT code, boron has only two neighbours within 2 Å at 2 of 19 sites. The learned potential's fast quench often leaves such atoms, which a real glass needn't have. In r²SCAN+rVV10, cells with them typically have a harmonic mode at 1,800 to 2,100 cm⁻¹, which cells without them lack."]}, "run_times": ["r²SCAN+rVV10 relaxation, perturbation theory with a field and Allen–Feldman sums in our DFT code (101 atoms): 456 s on 16 vCPUs (AMD EPYC)."]}